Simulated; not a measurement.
{"formula": "La2MgTiO6", "space_group": "P2_1/c", "property": "the gap, split-off energies, and Rashba and valley splittings of an insulator", "method": {"name": "a study of the band edges with spin–orbit coupling, starting from the crystal as relaxed in r²SCAN", "program": "dft", "settings": {"functional": "r2SCAN"}, "run_in": "r²SCAN with spin–orbit coupling", "as_run": ["The DFT code calculated the crystal again in r²SCAN with spin–orbit coupling, self-consistently and with no atom moved."], "in_general": "The DFT code finds the band edges self-consistently with spin–orbit coupling, on the ground state's structure. A Rashba or other linear coefficient is half the slope at which the spins' branches part, from where time reversal joins them. In r²SCAN, split-off energies lie typically 5% under the measurements in Carrier and Wei (arXiv:cond-mat/0403409). One giant Rashba splitting matches Sakano's photoemission (arXiv:1205.3005). The gaps are too narrow. The DFT code gives the levels and spins. Our own scripts take their differences and slopes, and take the crystal field out of a split-off energy by Hopfield's model."}, "notes": ["The DFT code calculated the crystal again in r²SCAN with spin–orbit coupling, self-consistently and with no atom moved.", "The crystal has an inversion, which with time reversal keeps every level twofold, so no band's spins are split."], "caution": "Some of these results are doubtful; see the notes after them.", "structure": {"cell": {"a": 5.558, "b": 5.588, "c": 9.624, "beta": 125.19}, "sites": [["La", "4e", 0.2562, 0.0323, 0.7495], ["Mg", "2a", 0, 0, 0], ["Ti", "2d", 0.5, 0, 0.5], ["O", "4e", 0.1795, 0.0172, 0.257], ["O", "4e", 0.2632, 0.7084, 0.0403], ["O", "4e", 0.3342, 0.221, 0.042]], "relaxed_in": "r²SCAN", "starting_structure": "a measured one from the Crystallography Open Database"}, "values": {"band_gap_with_spin–orbit_coupling_in_r²SCAN_in_eV": 3.67, "split-off_energy_of_the_valence_edge_in_r²SCAN_in_eV": null, "spin_splitting_at_the_valence_edge_in_r²SCAN_in_meV": 0, "linear_coefficient_of_the_valence_edge's_spin_splitting_in_r²SCAN_in_eV_Å": 0, "share_of_Rashba's_pattern_in_the_valence_edge's_spins_in_r²SCAN_in_%": 0, "share_of_the_valence_edge's_spins_on_one_axis_in_r²SCAN_in_%": null, "overall_share_of_the_valence_edge's_spins_on_one_axis_in_r²SCAN_in_%": null, "split-off_energy_of_the_conduction_edge_in_r²SCAN_in_eV": null, "spin_splitting_at_the_conduction_edge_in_r²SCAN_in_meV": 0, "linear_coefficient_of_the_conduction_edge's_spin_splitting_in_r²SCAN_in_eV_Å": 0, "share_of_Rashba's_pattern_in_the_conduction_edge's_spins_in_r²SCAN_in_%": 0, "share_of_the_conduction_edge's_spins_on_one_axis_in_r²SCAN_in_%": null, "overall_share_of_the_conduction_edge's_spins_on_one_axis_in_r²SCAN_in_%": null, "valley_splitting_of_the_valence_edge_in_r²SCAN_in_meV": 0}, "notes_on_the_results": {"notes": ["Band gap with the coupling: 3.67 eV, direct, at Γ, against 3.68 eV without it.", "Without the coupling, the valence edge at Γ has three levels within 143 meV. With it, the second pair of levels there lies 73 meV lower than the first, and the third 178 meV lower. The closest fit to one threefold level has a split-off energy of 94 meV. That doesn't count as a value, since without the coupling another level lies only 131 meV beyond them, and may be among those pairs.", "Without the coupling, the conduction edge isn't a threefold level that lies clear of the other bands, so it gets no split-off energy."]}, "run_times": {"this_calculation": ["r²SCAN+SOC single point with band energies (20 atoms, 36 k-points, with a search for the band edges over many further k-points): 5.3 min on 16 vCPUs (Intel Xeon)."]}}